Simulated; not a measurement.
{"formula": "Ru2Sb2O7", "space_group": "Fd-3m", "property": "relaxed structure and formation energy", "method": {"name": "r²SCAN", "program": "dft", "known_error": "On oxides and halides in our tests, it missed measured formation enthalpies by 0.07 eV per atom and volumes by 1% on average. Its competing phases and elements may have used any of our builds. Put on one zero, their energies agreed within 0.13 meV per atom in nine of ten, but about one magnetic run in fifty ended in another state."}, "notes": ["A learned potential took the relaxation's first steps, and DFT finished it. No distortion of lower symmetry was looked for, except any that an order of spins or orbitals brings, so the crystal may be unstable against one.", "The values with spin–orbit coupling rest on a further run, with no atom moved. All the others leave it out.", "The hull is built from a list of measured and predicted phases of these elements, in the same method. Most of those were relaxed by a learned potential and then loosely by DFT, which in a few left the potential's cell as it was.", "In our tests the cohesive energies of 22 transition metals missed by 0.4 eV per atom on average, and a compound carries its elements' errors in proportion.", "A label such as O1 counts that element's sites, in the structure's order.", "The formation energy is relative to hcp Ru, rhombohedral Sb and O₂ molecules.", "Our list of phases has no other structure of this formula, so none was compared."], "caution": "Some of these results are doubtful; see the notes after them.", "structure": {"origin_choice": 2, "cell": {"a": 10.075}, "sites": [["Ru", "16c", 0, 0, 0], ["Sb", "16d", 0.5, 0.5, 0.5], ["O", "8b", 0.375, 0.375, 0.375], ["O", "48f", 0.3368, 0.125, 0.125]], "relaxed_in": "r²SCAN", "before_relaxation": {"source": "a guess, made by putting other elements into another crystal's structure, and relaxing or resizing it with learned potentials", "space_group": "Fd-3m", "origin_choice": 2, "cell": {"a": 10.115}, "sites": [["Ru", "16c", 0, 0, 0], ["Sb", "16d", 0.5, 0.5, 0.5], ["O", "8b", 0.375, 0.375, 0.375], ["O", "48f", 0.3344, 0.125, 0.125]]}}, "values": {"formation_energy_eV_per_atom": -1.165, "energy_above_hull_meV_per_atom": 147, "cohesive_energy_eV_per_atom": 4.58, "band_gap_eV": 0.4, "gap_is_direct": false, "least_direct_gap_eV": 0.51, "density_g_per_cm3": 7.24, "volume_Å3_per_atom": 11.62, "magnetic_order": "none", "formation_energy_with_spin_orbit_eV_per_atom": -1.159, "band_gap_with_spin_orbit_eV": 0.35, "least_direct_gap_with_spin_orbit_eV": 0.5, "dimensions_of_bonding": 3, "is_polar": false, "nearest_neighbours_Å": {"Ru–O": 1.98, "Sb–O": 2.18}, "neighbours": {"Ru": "6 O at 1.98 Å [RuO₆ octahedron, angles 81 to 99°]", "Sb": "8 O (2 at 2.18 and 6 at 2.42 Å)", "O1": "4 Sb at 2.18 Å", "O2": "2 Ru at 1.98 Å (128° apart) and 2 Sb at 2.42 Å"}, "shortest_distances_of_other_pairs_Å": {"Ru–Ru": 3.56, "Ru–Sb": 3.56, "Sb–Sb": 3.56}, "lowest_mixture_of_other_formulas": [{"formula": "RuSbO4", "space_group": "I4_1md", "share_of_atoms": 0.818, "formation_energy_eV_per_atom": -1.354, "structure_is_from": "Alexandria"}, {"formula": "SbO2", "space_group": "C2/c", "share_of_atoms": 0.136, "formation_energy_eV_per_atom": -1.499, "structure_is_from": "the Materials Project"}, {"formula": "Ru", "share_of_atoms": 0.045}], "energy_above_that_mixture_meV_per_atom": 147}, "notes_on_the_results": {"notes": ["With a gap as narrow as this crystal's, r²SCAN can put the wrong valley lowest, as it does in Ge.", "Through its 6 O, Ru shares edges with 6 Sb, and corners with 6 Ru (Ru–O–Ru 128°). Through its 8 O, Sb shares edges with 6 Ru and 6 Sb.", "The relaxed crystal is itself among the listed phases, one built by analogy with a form of Bi₂Ru₂O₇.", "No moments survive from a start with parallel spins.", "The band gap is indirect, from a point near k = (0.78, 0, 0) to Γ. The least direct gap lies at Γ. Here k is in the reciprocal axes of the conventional cell.", "In r²SCAN, a gap as narrow as this crystal's is often half the real one, or less."]}, "run_times": {"relaxation_and_ground_state": ["The learned potential PET-MAD, first guess at the structure, which DFT may not use (22 atoms): 8 s on 4 vCPUs (AMD EPYC).", "r²SCAN single point, 3 runs (22 atoms): from 10 s (4×4×4 k-mesh) to 17 s (4×4×4 k-mesh, spin-polarised) on 4 vCPUs (AMD EPYC), summing to 38 s.", "r²SCAN relaxation (22 atoms, 4×4×4 k-mesh, 6 steps): 12 s on 4 vCPUs (AMD EPYC).", "r²SCAN single point with band energies (22 atoms, 5×5×5 k-mesh, bands at 33 k-points): 8 s on 16 vCPUs (AMD EPYC).", "r²SCAN single point with band energies, 2 runs (22 atoms, 5×5×5 k-mesh): 14 s (bands at 23 k-points) and 14 s (bands at 14 k-points) on 4 vCPUs (AMD EPYC).", "r²SCAN+SOC single point with band energies (22 atoms, 4×4×4 k-mesh, bands at 9 k-points): 14 s on 16 vCPUs (AMD EPYC).", "Together these used 12 vCPU-minutes."]}}